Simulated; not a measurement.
{"formula": "AcHCl2", "space_group": "P2_1/m", "property": "Bader charges", "method": {"name": "r²SCAN, with Bader's analysis of the density", "program": "our DFT code", "known_error": "In our tests on over 100 crystals, our DFT code's and VASP's mean charges of an element differed by 0.01 e in the median, and by about 0.3 e at most, in perchlorates, where our DFT code's match a calculation with all the electrons."}, "notes": ["A Bader charge is not an oxidation state: in a salt it's usually smaller, and in an alloy it also counts how the atoms share the space.", "Our own script averages the atoms' charges, and gives any maximum of the density on a bond between two like atoms of a non-metal or metalloid to those atoms.", "The values leave out spin–orbit coupling.", "The remaining notes are on the crystal's structure and ground state.", "The gap of a halide in r²SCAN is typically 25 to 35% too narrow, by our tests."], "structure": {"cell": {"a": 6.988, "b": 4.288, "c": 6.879, "beta": 109.13}, "sites": [["Ac", "2e", 0.1659, 0.25, 0.3471], ["H", "2e", 0.8725, 0.25, 0.472], ["Cl", "2e", 0.1284, 0.25, 0.8874], ["Cl", "2e", 0.5543, 0.25, 0.7144]], "relaxed_in": "r²SCAN", "starting_structure": "a calculated one from the Alexandria database"}, "values": {"mean_charges_e": {"Ac": 2.2, "H": -0.67, "Cl": -0.77}, "mean_basin_volumes_Å3": {"Ac": 23.3, "H": 11.2, "Cl": 30.3}}, "ground_state": {"method": "r²SCAN", "program": "our DFT code", "energy_above_hull_meV_per_atom": 21, "magnetic_order": "none"}, "notes_on_the_results": {"notes": ["The basins leave out 2% of the cell, where the density is under 0.001 electrons per bohr³."]}, "run_times": {"this_property": ["Our DFT code, r²SCAN single point with Bader charges (8 atoms, 210 k-points): 30 s on 4 vCPUs (Intel Xeon)."]}}